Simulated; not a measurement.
{"formula": "Ga8O5(BO4)(BO3)3", "space_group": "Cm", "property": "spin–orbit splittings at the band edges", "method": {"name": "r²SCAN with spin–orbit coupling", "program": "dft", "known_error": "In our tests on 11 semiconductors with no atom heavier than tellurium, r²SCAN's split-off energies were typically 5% under the measured ones (in Carrier and Wei, arXiv:cond-mat/0403409), while its gaps are usually too narrow, and its spin splittings have had only one test against measurement (Sakano et al., arXiv:1205.3005)."}, "notes": ["The bands, and so the gap, were made self-consistent with spin–orbit coupling, with no atom moved.", "Coordinates of k are in the reciprocal axes of the conventional cell.", "The remaining notes are on the crystal's structure and ground state.", "The gap in r²SCAN is typically 20 to 30% too narrow, by our tests."], "caution": "The crystal's structure or ground state is in some doubt; see the notes after the results.", "values": {"r²SCAN_gap_without_the_coupling_eV": 3.58, "r²SCAN_gap_with_the_coupling_eV": 3.58, "valence_top_at": "zone-boundary point k = (1, 0, −0.5)", "conduction_bottom_at": "Γ", "valence_spin_splitting_meV": 0, "valence_spin_splitting_coefficient_α_eV_Å": "under 0.05", "conduction_spin_splitting_meV": 0, "conduction_spin_splitting_coefficient_α_eV_Å": "under 0.05"}, "measured": ["Measured on Ga4B2O9 (C2/m): band gap 4.46 eV (powder, hydrothermal synthesis).", "Measured on Ga4B2O9 (C2/m): band gap 4.46 eV (powder, sol-gel synthesis)."], "structure": {"cell": {"a": 15.157, "b": 5.738, "c": 10.84, "beta": 134.01}, "sites": [["Ga", "2a", 0, 0, 0], ["Ga", "2a", 0.014, 0, 0.5555], ["Ga", "2a", 0.1478, 0, 0.4558], ["Ga", "2a", 0.8184, 0, 0.1646], ["Ga", "4b", 0.2423, 0.2491, 0.3237], ["Ga", "4b", 0.2455, 0.2474, 0.8314], ["B", "2a", 0.2048, 0, 0.0426], ["B", "2a", 0.4914, 0, 0.0368], ["B", "2a", 0.4916, 0, 0.5978], ["B", "2a", 0.7285, 0, 0.5608], ["O", "2a", 0.0735, 0, 0.9248], ["O", "2a", 0.127, 0, 0.245], ["O", "2a", 0.1935, 0, 0.6727], ["O", "2a", 0.2475, 0, 0.9548], ["O", "2a", 0.3659, 0, 0.478], ["O", "2a", 0.6141, 0, 0.1747], ["O", "2a", 0.7501, 0, 0.7058], ["O", "2a", 0.7858, 0, 0.9693], ["O", "2a", 0.8491, 0, 0.4249], ["O", "2a", 0.9879, 0, 0.3558], ["O", "4b", 0.0581, 0.2953, 0.66], ["O", "4b", 0.2178, 0.2927, 0.4862], ["O", "4b", 0.2584, 0.2127, 0.162], ["O", "4b", 0.4263, 0.2079, 0.9642]], "relaxed_in": "r²SCAN", "starting_structure": "a calculated one from the Materials Project"}, "ground_state": {"method": "r²SCAN", "program": "dft", "energy_above_hull_meV_per_atom": 31, "magnetic_order": "none"}, "notes_on_the_results": {"notes": ["Without the coupling, neither edge is a threefold level that lies clear of the other bands, so no split-off energy is given.", "Spins at the valence edge: the band's two branches lie within 1 meV of each other. Near the zone-boundary point k = (1, 0, −0.5) they have no splitting that is linear in k, or one with a coefficient under 0.05 eV Å.", "Spins at the conduction edge: the band's two branches lie within 1 meV of each other. Near Γ they have no splitting that is linear in k, or one with a coefficient under 0.05 eV Å.", "The remaining notes are on the crystal's structure and ground state.", "Learned potentials relaxed some other structures of this formula and put them higher, and DFT didn't calculate them, so one may still be lower."]}, "run_times": {"this_property": ["r²SCAN+SOC single point with band energies (30 atoms, 36 k-points, with a search for the band edges over many further k-points): 98 s on 16 vCPUs (AMD EPYC)."]}}